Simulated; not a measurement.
{"material": "CaPtSi", "space_group": "P2_1/c (14)", "method": "Plane-wave PAW DFT in our DFT code, on a perfect, fully ordered crystal, which may really be disordered, or stable only at another pressure or temperature. The main method, r²SCAN, relaxed it at 0 K within its space group, and searched its primitive cell for a lower electronic or magnetic state. Its Fermi surface is in r²SCAN, PBEsol, LAK (the meta-GGA of Lebeda, Aschebrock and Kümmel), HSE06 and r²SCAN with spin–orbit coupling, all from that structure and any moments, with no further search. Spin–orbit coupling is left out unless it's named. The interpolated bands were cut into sheets at a row of energies, for a thermal mean at 295 K, and Chambers's formula was summed over the electrons' semiclassical orbits on them, without magnetic breakdown. Except in any section on phonons, the scattering isn't calculated. Every state is assumed to have either the same mean free path λ or the same relaxation time, whose size then cancels from the weak-field Hall coefficient.", "definitions": "The Hall tensor R is that of E = (R B) × J, and is negative for electrons. Its mean is a third of its trace. The Hall density is 1/|eR|, from that mean, and counts the carriers only for a single round pocket. ρλ is the resistivity times an equal path, and its mean is that of the mean conductivity. The Hall mobility is the size of the mean R over the mean resistivity, so in an anisotropic metal it mixes directions. It's left out where the anisotropy is extreme, or puts it above the mobility for every choice of axes. The ballistic conductance is per area of the named plane. x lies along a, y in the plane of a and b, and z at right angles to both.", "tests": "Our tests, as shares of a Hall tensor's largest component (or of 0.5e-10 m³/C, if that is more), for assumed scattering: in the main method, finer meshes and sheets moved about 4,000 metals' tensors at 0 K by a median 0.3%, about one in 100 by over 10%, and the worst by 56%. Our own sum over the triangles stands in for the orbits where the usual sheets failed, where ρλ differs over tenfold between directions, or where the tensors at 0 and 295 K lie very far apart. In PBEsol, VASP with BoltzTraP2 repeated 131 cells of up to 8 atoms within a median 2.5% for equal paths and 5% for equal times, though a tenth were over about 20% off, and the worst 73%. The finer settings moved the mean transverse magnetoresistance at 100 T nm by a median 0.3% of itself and up to 20%, where it's over 0.001%. HSE06's k-mesh is twice as coarse as the others', and neither it nor the phonons' meshes were tested.", "lab_check": "Our Hall coefficients missed their lab check, which was fixed beforehand for equal paths. In 15 nonmagnetic compounds at room temperature, two of them silicides and none an aluminide, the main method's differed from the measured ones by a median 59%, with one sign wrong, and 5 of 14 elements' signs were wrong too. For equal times the compounds' differed by 57%, with no sign wrong. With the phonons' own scattering they differed by 39%, with no sign wrong, in the 14 that gave a value. Most of the measurements are of films or were read off figures, and three doubtful ones were left out. Other studies of three of our worst misses, which we looked for only afterwards, differ from those used by up to tenfold and lie nearer to ours, so these figures may overstate our errors up to twofold.", "doubts": ["Some of these results are doubtful; see the notes after them."], "with_the_phonons'_scattering": "Its phonons weren't calculated, so its stability is unchecked too.", "Hall_coefficient_at_295_K_for_assumed_scattering_1e-10_m3_C": {"r²SCAN": {"equal_mean_free_paths": {"xx": -1.1, "xz": 1.73, "yy": 17.9, "zx": 0.037, "zz": -8.41, "mean": 2.81}, "equal_relaxation_times": {"xx": 4.72, "xz": 2.68, "yy": 24.0, "zx": -0.279, "zz": -6.86, "mean": 7.27}}, "PBEsol": {"equal_mean_free_paths": {"xx": -0.7, "xz": 2.02, "yy": 15.6, "zx": 0.276, "zz": -7.99, "mean": 2.31}, "equal_relaxation_times": {"xx": 4.59, "xz": 2.52, "yy": 21.9, "zx": -0.084, "zz": -5.6, "mean": 6.96}}, "LAK": {"equal_mean_free_paths": {"xx": -2.21, "xz": 1.46, "yy": 19.4, "zx": -0.075, "zz": -8.95, "mean": 2.77}, "equal_relaxation_times": {"xx": 4.45, "xz": 2.75, "yy": 25.6, "zx": -0.386, "zz": -7.8, "mean": 7.4}}, "HSE06": {"equal_mean_free_paths": {"xx": 1.14, "xz": 1.48, "yy": 21.5, "zx": -0.489, "zz": -9.61, "mean": 4.35}, "equal_relaxation_times": {"xx": 5.84, "xz": 2.12, "yy": 26.0, "zx": -0.795, "zz": -8.19, "mean": 7.87}}, "r²SCAN with spin–orbit coupling": {"equal_mean_free_paths": {"xx": -1.07, "xz": 2.14, "yy": 20.0, "zx": -0.045, "zz": -10.7, "mean": 2.75}, "equal_relaxation_times": {"xx": 4.02, "xz": 2.29, "yy": 25.1, "zx": -0.545, "zz": -7.61, "mean": 7.19}}}, "its_mean_for_equal_paths": {"sign": "All 5 methods with a value have it positive, though they share that assumption.", "range_across_methods_1e-10_m3_C": 2.04, "as_percent_of_their_mean_size": 68.0}, "from_that_mean": {"r²SCAN": {"sign": "as of holes", "Hall_density_1e22_per_cm3": 2.22, "Hall_density_per_atom": 0.442, "Hall_mobility_for_each_nm_of_path_cm2_V_s": 0.766}, "PBEsol": {"sign": "as of holes", "Hall_density_1e22_per_cm3": 2.7, "Hall_density_per_atom": 0.536, "Hall_mobility_for_each_nm_of_path_cm2_V_s": 0.67}, "LAK": {"sign": "as of holes", "Hall_density_1e22_per_cm3": 2.26, "Hall_density_per_atom": 0.448, "Hall_mobility_for_each_nm_of_path_cm2_V_s": 0.718}, "HSE06": {"sign": "as of holes", "Hall_density_1e22_per_cm3": 1.43, "Hall_density_per_atom": 0.285, "Hall_mobility_for_each_nm_of_path_cm2_V_s": 1.09}, "r²SCAN with spin–orbit coupling": {"sign": "as of holes", "Hall_density_1e22_per_cm3": 2.27, "Hall_density_per_atom": 0.451, "Hall_mobility_for_each_nm_of_path_cm2_V_s": 0.702}}, "by_band_in_r²SCAN_for_equal_paths": {"about": "The bands near the Fermi level, upwards in energy, but for those with next to no part. Two that a screw axis sticks together on a face of the zone count as one.", "bands": [{"percent_of_the_conductivity": 48.4, "part_of_the_mean_Hall_coefficient_1e-10_m3_C": 13.0}, {"percent_of_the_conductivity": 51.6, "part_of_the_mean_Hall_coefficient_1e-10_m3_C": -10.2}]}, "magnetoresistance": {"about": "The rise of the resistivity in a field, in % and to no finer than 0.001, for equal paths. It depends only on the field times the path. A mean is over fields and currents along x, y and z. These values have no lab check.", "transverse_mean": {"r²SCAN": {"100 T nm": 1.3, "1000 T nm": 60.0}, "PBEsol": {"100 T nm": 1.4, "1000 T nm": 58.0}, "LAK": {"100 T nm": 1.3, "1000 T nm": 62.0}, "HSE06": {"100 T nm": 1.3, "1000 T nm": 60.0}, "r²SCAN with spin–orbit coupling": {"100 T nm": 1.4, "1000 T nm": 59.0}}, "longitudinal_mean": {"r²SCAN": {"100 T nm": 0.48, "1000 T nm": 13.0}, "PBEsol": {"100 T nm": 0.52, "1000 T nm": 13.0}, "LAK": {"100 T nm": 0.48, "1000 T nm": 13.0}, "HSE06": {"100 T nm": 0.46, "1000 T nm": 12.0}, "r²SCAN with spin–orbit coupling": {"100 T nm": 0.47, "1000 T nm": 12.0}}, "in_r²SCAN_at_100_T_nm": {"field along x": {"current along x": 0.38, "current along y": 0.98, "current along z": 1.5}, "field along y": {"current along x": 0.58, "current along y": 0.31, "current along z": 1.2}, "field along z": {"current along x": 1.5, "current along y": 2.2, "current along z": 0.77}}}, "Fermi_surface": {"r²SCAN": {"rho_lambda_1e-16_ohm_m2": {"xx": 32.7, "xz": 7.45, "yy": 30.5, "zx": 7.45, "zz": 58.8, "mean": 36.7}, "mean_speed_1e5_m_s": 5.39, "ballistic_conductance_1e15_S_m2": {"(001)": 0.152, "(100)": 0.189, "(010)": 0.221, "(110)": 0.215, "(101)": 0.157, "(011)": 0.203, "(111)": 0.185}}, "PBEsol": {"rho_lambda_1e-16_ohm_m2": {"xx": 31.0, "xz": 6.56, "yy": 28.8, "zx": 6.56, "zz": 53.9, "mean": 34.5}, "mean_speed_1e5_m_s": 5.19, "ballistic_conductance_1e15_S_m2": {"(001)": 0.164, "(100)": 0.201, "(010)": 0.235, "(110)": 0.228, "(101)": 0.168, "(011)": 0.216, "(111)": 0.197}}, "LAK": {"rho_lambda_1e-16_ohm_m2": {"xx": 34.4, "xz": 8.23, "yy": 31.9, "zx": 8.23, "zz": 62.2, "mean": 38.5}, "mean_speed_1e5_m_s": 5.36, "ballistic_conductance_1e15_S_m2": {"(001)": 0.144, "(100)": 0.178, "(010)": 0.211, "(110)": 0.205, "(101)": 0.149, "(011)": 0.193, "(111)": 0.176}}, "HSE06": {"rho_lambda_1e-16_ohm_m2": {"xx": 34.1, "xz": 7.99, "yy": 32.8, "zx": 7.99, "zz": 71.0, "mean": 39.9}, "mean_speed_1e5_m_s": 5.99, "ballistic_conductance_1e15_S_m2": {"(001)": 0.129, "(100)": 0.178, "(010)": 0.204, "(110)": 0.2, "(101)": 0.144, "(011)": 0.184, "(111)": 0.17}}, "r²SCAN with spin–orbit coupling": {"rho_lambda_1e-16_ohm_m2": {"xx": 33.9, "xz": 7.91, "yy": 33.2, "zx": 7.91, "zz": 64.2, "mean": 39.2}, "mean_speed_1e5_m_s": 4.99, "ballistic_conductance_1e15_S_m2": {"(001)": 0.138, "(100)": 0.18, "(010)": 0.202, "(110)": 0.202, "(101)": 0.148, "(011)": 0.189, "(111)": 0.173}}}, "at_0_K": {"Hall_coefficient_1e-10_m3_C": {"r²SCAN": {"equal_mean_free_paths": {"xx": -1.33, "xz": 1.79, "yy": 18.1, "zx": 0.112, "zz": -8.31, "mean": 2.81}, "equal_relaxation_times": {"xx": 4.8, "xz": 2.81, "yy": 24.4, "zx": -0.233, "zz": -6.88, "mean": 7.43}}}, "largest_change_of_a_component_with_finer_meshes_and_sheets_in_r²SCAN": {"equal_mean_free_paths": {"1e-10_m3_C": 0.008, "percent_of_the_largest_component": 0.0}, "equal_relaxation_times": {"1e-10_m3_C": 0.014, "percent_of_the_largest_component": 0.1}}}, "copper_calculated_likewise": {"Hall_coefficient_at_295_K_1e-10_m3_C": {"with_the_phonons'_scattering": {"r²SCAN": -0.399, "PBEsol": -0.389, "RPBE": -0.477}, "equal_mean_free_paths": {"r²SCAN": -0.357, "PBEsol": -0.358, "LAK": -0.35, "HSE06": -0.375}, "equal_relaxation_times": {"r²SCAN": -0.452, "PBEsol": -0.453, "LAK": -0.444, "HSE06": -0.472}}, "transverse_magnetoresistance_at_100_T_nm_percent": {"r²SCAN": 0.027, "PBEsol": 0.027, "LAK": 0.027, "HSE06": 0.028}}, "structure_in_r²SCAN": {"conventional_cell": {"lengths_A": [5.934, 5.8873, 7.7012], "angles_deg": [90.0, 117.67, 90.0]}, "primitive_vectors_A": [[5.934, 0.0, 0.0], [0.0, 5.8873, 0.0], [-3.5767, 0.0, 6.8202]], "fractional_sites": [["Ca", 0.2039, 0.1297, 0.3865], ["Ca", 0.7961, 0.6297, 0.1135], ["Ca", 0.7961, 0.8703, 0.6135], ["Ca", 0.2039, 0.3703, 0.8865], ["Pt", 0.3766, 0.6081, 0.3094], ["Pt", 0.6234, 0.1081, 0.1906], ["Pt", 0.6234, 0.3919, 0.6906], ["Pt", 0.3766, 0.8919, 0.8094], ["Si", 0.2375, 0.622, 0.555], ["Si", 0.7625, 0.122, 0.945], ["Si", 0.7625, 0.378, 0.445], ["Si", 0.2375, 0.878, 0.055]]}, "notes_on_the_results": {"doubts": ["For a field along at least one axis, the Hall coefficient's sign depends on the scattering.", "In r²SCAN its bands' parts of the mean Hall coefficient for equal paths nearly cancel, so unequal scattering could change even its sign."]}, "run_times": ["r²SCAN relaxation of the crystal, with a search for lower electronic states, in our DFT code (12 atoms): 470 s on 32 vCPUs (Intel Xeon).", "r²SCAN Fermi sheets at 295 K, with their orbits in a magnetic field, in our DFT code (12 atoms): 131 s on 16 vCPUs (Intel Xeon).", "r²SCAN Fermi sheets at 0 K, with their orbits in a magnetic field, in our DFT code, 2 runs (12 atoms): 126 to 292 s each on 16 vCPUs (Intel Xeon).", "PBEsol Fermi sheets at 295 K, with their orbits in a magnetic field, in our DFT code (12 atoms): 79 s on 16 vCPUs (AMD EPYC).", "LAK Fermi sheets at 295 K, with their orbits in a magnetic field, in our DFT code (12 atoms): 88 s on 16 vCPUs (Intel Xeon).", "HSE06 Fermi sheets at 295 K, with their orbits in a magnetic field, in our DFT code (12 atoms): 127 s on 16 vCPUs (AMD EPYC).", "r²SCAN with spin–orbit coupling Fermi sheets at 295 K, with their orbits in a magnetic field, in our DFT code (12 atoms): 203 s on 16 vCPUs (Intel Xeon)."]}